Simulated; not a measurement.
{"formula": "Ba2YNpO6", "space_group": "C2/m", "property": "electric field gradients and quadrupole couplings", "method": {"name": "r²SCAN+U (U = 1 eV on Np)", "program": "dft", "known_error": "In our tests on 74 crystals, none a known magnet or with a U, 83 quadrupole couplings lay typically 10% from the measured ones, but small ones can be far off, and in four salts with nearly degenerate d orbitals Fe's Mössbauer splittings were mostly 1.6 to 3 times too large."}, "notes": ["The gradients are for atoms at rest. Vzz is the tensor's principal value of largest size. A coupling is the size of eQVzz/h, for the isotope's tabulated quadrupole moment Q (Stone, IAEA, INDC(NDS)-0833, 2021). A site's number counts its element's sites in the structure's order.", "Spin–orbit coupling is left out, which can move the gradients at and beside Np. In our tests it moved some heavy elements' by next to nothing, and Bi's in Bi₂Se₃ by over half.", "The gradients are those of the magnetic state, whose order, uneven filling of the orbitals or slight distortion can give a site a gradient or an asymmetry that the structure's symmetry forbids. Where it makes a site's atoms differ, the largest is given. An NQR line leaves out the hyperfine field of that order, which would split it.", "The remaining notes are on the crystal's structure and ground state.", "The ground state's moments on neptunium are the spins alone, without the orbital moments that spin–orbit coupling brings. The real moments on neptunium, and their order, may be quite different, or they may vanish.", "With spin–orbit coupling a gap in r²SCAN+U is usually too narrow, so it needn't be nearer the real one than the gap without.", "r²SCAN+U can choose the wrong magnetic order, or give one to a crystal that really has none."], "caution": "The crystal's structure or ground state is in some doubt; see the notes after the results.", "structure": {"cell": {"a": 10.603, "b": 6.123, "c": 6.192, "beta": 125.43}, "sites": [["Ba", "4i", 0.2511, 0, 0.7582], ["Y", "2a", 0, 0, 0], ["Np", "2d", 0, 0.5, 0.5], ["O", "4i", 0.2573, 0, 0.3267], ["O", "8j", 0.0397, 0.2563, 0.7842]], "relaxed_in": "r²SCAN+U (U = 1 eV on Np)", "starting_structure": "a calculated one from the Alexandria database"}, "values": {"sites": {"Ba": {"Vzz_1e21_V_per_m2": -6.04, "asymmetry": 0.63, "isotope": "137Ba", "quadrupole_coupling_size_MHz": 34.5, "highest_NQR_line_MHz": 18.3}, "Y": {"Vzz_1e21_V_per_m2": -1.62, "asymmetry": 0.25}, "Np": {"Vzz_1e21_V_per_m2": null}, "O1": {"Vzz_1e21_V_per_m2": -0.76, "asymmetry": 0.35, "Vzz_axis": "at 61° to its shortest bond (to Np)", "isotope": "17O", "quadrupole_coupling_size_MHz": 0.469, "highest_NQR_line_MHz": 0.138}, "O2": {"Vzz_1e21_V_per_m2": 0.45, "asymmetry": 0.37, "Vzz_axis": "at 82° to its shortest bond (to Np)", "isotope": "17O", "quadrupole_coupling_size_MHz": 0.278, "highest_NQR_line_MHz": 0.081}}}, "ground_state": {"method": "r²SCAN+U", "program": "dft", "energy_above_hull_meV_per_atom": 0, "magnetic_order": "antiferromagnetic"}, "notes_on_the_results": {"notes": ["In 10²¹ V/m², Vzz comes out as −6.01 (asymmetry 0.33) at Np. That isn't given as a value, since the f shell may be partly filled, and this calculation can't be relied on for which of its orbitals are filled.", "By Löwdin's projections, O1's p orbital along the axis of Vzz holds 1.64 electrons, and the two across it 1.62 each on average; O2's p orbital along the axis of Vzz holds 1.64 electrons, and the two across it 1.63 each on average. These counts move charge from anions to cations, so they compare only between sites with like neighbours, and to about 0.03 electron. In our tests an imbalance of under 0.2 electron followed the gradient poorly.", "The remaining notes are on the crystal's structure and ground state.", "The crystal's relaxation began in space group I4/m with 10 atoms in the primitive cell, and didn't keep that symmetry.", "The electrons with a U may settle in several states, and this is the lowest that a search found in this cell. An order of f orbitals can distort a crystal far more here than it really does."]}, "run_times": {"this_property": ["r²SCAN+U single point with electric field gradients (20 atoms, 108 k-points, spin-polarised): 75 s on 16 vCPUs (Intel Xeon).", "r²SCAN+U single point (20 atoms, 108 k-points, spin-polarised): 28 s on 16 vCPUs (AMD EPYC).", "Together these used 27 vCPU-minutes."]}}